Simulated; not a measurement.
{"formula": "MgZr3Zn2", "space_group": "P4/mmm", "property": "plasma frequency and Fermi velocity", "method": {"name": "r²SCAN", "program": "The DFT code and BoltzTraP2 26.3.1", "known_error": "In our tests on 28 metals, its plasma frequencies missed the measured ones by 13% in the median and were mostly too high, most of all in the magnets Fe and FeSn, at 1.7 and 2.6 times the measured."}, "notes": ["BoltzTraP2 interpolated the bands from 2730 irreducible k-points. The sums over the Fermi surface are at 300 K, without spin–orbit coupling. The plasma frequency is Drude's, unscreened. All electrons are taken to have one mean free path λ, which isn't calculated. Correlations that make electrons heavier are left out."], "values": {"plasma_frequency_eV": 1.95, "rms_fermi_velocity_1e5_m_per_s": 3.26, "resistivity_times_mean_free_path_1e-16_ohm_m2": 44.3, "lowest_plasma_frequency_eV": 1.93, "highest_plasma_frequency_eV": 1.99, "resistivity_times_mean_free_path_along_best_axis_1e-16_ohm_m2": 41.6, "resistivity_times_mean_free_path_along_worst_axis_1e-16_ohm_m2": 45.9}, "structure": {"cell": {"a": 3.375, "c": 10.265}, "sites": [["Mg", "1a", 0, 0, 0], ["Zr", "1d", 0.5, 0.5, 0.5], ["Zr", "2h", 0.5, 0.5, 0.1821], ["Zn", "2g", 0, 0, 0.339]], "relaxed_in": "r²SCAN", "starting_structure": "a calculated one from the Alexandria database"}, "ground_state": {"method": "r²SCAN", "program": "dft", "energy_above_hull_meV_per_atom": 47, "magnetic_order": "none"}, "notes_on_the_results": {"notes": ["The plasma frequency is 1.93 eV in the ab plane and 1.99 along c, with a root mean square of 1.95. On their own k-mesh, these sums have 0.27 states per eV and atom at the Fermi level.", "The resistivity times λ is 45.9 × 10⁻¹⁶ Ω m² in the ab plane and 41.6 along c, with a harmonic mean of 44.3."]}, "run_times": {"this_property": ["r²SCAN single point with band energies, 2 runs (6 atoms, 384 k-points): 12 s (bands at 72 k-points) and 14 s (bands at 180 k-points) on 4 vCPUs (Intel Xeon).", "r²SCAN single point with band energies, 7 runs (6 atoms, 384 k-points): from 5 s (bands at 424 k-points) to 15 s (bands at 2,730 k-points) on 16 vCPUs, summing to 59 s.", "BoltzTraP2, band interpolation and Boltzmann transport, 5 runs (6 atoms, 6 bands): from 4 s (72 irreducible k-points) to 82 s (2,730 irreducible k-points) on 4 vCPUs (AMD EPYC), summing to 1.8 min.", "Together these used 25 vCPU-minutes."]}}